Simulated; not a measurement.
{"formula": "Hf3TiRh2", "space_group": "P4/mmm", "property": "magnetic moments under pressure", "method": {"name": "r²SCAN, from cells of slightly less and more volume with the shape and atoms relaxed, at 0 K", "program": "dft", "known_error": "In our tests of r²SCAN on three strongly magnetic metals, the net moment's fall with pressure was within 12% of the measured one in two of them, but three times too small in YFe₂, and in 29 crystals whose d ln m/d ln V was 1 or more, another meta-GGA found no magnetic order in half, and typically differed by a factor of two in the rest."}, "notes": ["The values leave out spin–orbit coupling."], "caution": "The crystal's structure or ground state is in some doubt; see the notes after the results.", "structure": {"cell": {"a": 3.312, "c": 9.86}, "sites": [["Hf", "1a", 0, 0, 0], ["Hf", "2g", 0, 0, 0.3217], ["Ti", "1d", 0.5, 0.5, 0.5], ["Rh", "2h", 0.5, 0.5, 0.1563]], "relaxed_in": "r²SCAN", "starting_structure": "a calculated one from the Alexandria database"}, "values": {"log_moment_slope_with_log_volume": 1.22, "hydrostatic_bulk_modulus_GPa": 154}, "ground_state": {"method": "r²SCAN", "program": "dft", "energy_above_hull_meV_per_atom": 25, "magnetic_order": "antiferromagnetic"}, "notes_on_the_results": {"notes": ["With 2% less and more volume (steps of 0.02 in ln V), and the shape and atoms relaxed, in the same magnetic order, the pressure changes by +3.19 and −2.96 GPa, which is a bulk modulus of 154 GPa. Each 1% of volume changes a by 0.32% and c by 0.36%.", "The integral of the spin density's size, which is 0.37 μB per atom, changes by −2.54% when squeezed and by +2.34% when stretched, so d ln m/d ln V is 1.22.", "The remaining notes are on the crystal's structure and ground state.", "Only some starts reach its moments, and DFT often gives such a metal moments that the real one lacks, so this one's may not be real."]}, "run_times": {"this_property": ["r²SCAN relaxation in a fixed cell, 7 runs (24 atoms, 256 k-points, spin-polarised): from 96 s (1 step) to 4.0 min (3 steps) on 16 vCPUs (Intel Xeon), summing to 19 min."]}}